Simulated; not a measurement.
{"formula": "Ag2S2O7", "space_group": "P-1", "property": "infrared spectrum", "method": {"name": "r²SCAN, from the harmonic vibrations at Γ and the Born charges", "program": "dft", "known_error": "In our tests of r²SCAN on 200 measured infrared and Raman lines of 41 crystals, half of the frequencies were within 1.6% and nine in ten within 7%, soft ones worst, but no intensity was compared with a measurement."}, "notes": ["By symmetry, the optical modes are 33Ag, seen in Raman spectra alone; and 30Au, seen in infrared spectra alone.", "Only a few kinds of bond are examined in naming a mode's motion, so it may also stretch others.", "The lines are at their harmonic, transverse frequencies. Stability away from Γ wasn't calculated. Intensities are areas, averaged over directions and for a mole of the formula as it's written. A relative one has the largest as 100, and is null where symmetry forbids the line. Only the main shares of the kinetic energy are given.", "The remaining notes are on the crystal's structure and ground state.", "r²SCAN puts Cu's and Ag's filled d levels too high, so such a compound's gap is typically 0.8 to 1.5 eV too narrow, and can close."], "structure": {"cell": {"a": 6.783, "b": 6.818, "c": 6.924, "alpha": 87.13, "beta": 63.37, "gamma": 85.08}, "sites": [["Ag", "2i", 0.2022, 0.3806, 0.2889], ["Ag", "2i", 0.205, 0.8697, 0.9328], ["S", "2i", 0.2895, 0.3759, 0.777], ["S", "2i", 0.3012, 0.8766, 0.3793], ["O", "2i", 0.1431, 0.9025, 0.6031], ["O", "2i", 0.1612, 0.4405, 0.663], ["O", "2i", 0.1804, 0.2393, 0.9578], ["O", "2i", 0.2374, 0.7498, 0.2573], ["O", "2i", 0.3836, 0.5313, 0.8376], ["O", "2i", 0.3941, 0.0557, 0.2632], ["O", "2i", 0.4931, 0.2481, 0.5909]], "relaxed_in": "r²SCAN", "starting_structure": "a calculated one from the Materials Project"}, "values": {"infrared_active_lines": 30, "strongest_line_cm-1": 1182, "its_intensity_km_per_mol": 1274, "total_intensity_km_per_mol": 6111, "highest_polar_longitudinal_frequency_cm-1": 1319, "lines": [{"frequency_cm-1": 34, "symmetry": "Ag", "relative_intensity": null, "raman_active": true, "kinetic_energy": "Ag 79%, O 17%"}, {"frequency_cm-1": 39, "symmetry": "Au", "relative_intensity": 0, "raman_active": false, "kinetic_energy": "Ag 74%, O 21%"}, {"frequency_cm-1": 45, "symmetry": "Ag", "relative_intensity": null, "raman_active": true, "kinetic_energy": "Ag 85%"}, {"frequency_cm-1": 47, "symmetry": "Ag", "relative_intensity": null, "raman_active": true, "kinetic_energy": "Ag 82%"}, {"frequency_cm-1": 54, "symmetry": "Au", "relative_intensity": 2, "raman_active": false, "kinetic_energy": "Ag 76%, O 19%"}, {"frequency_cm-1": 55, "symmetry": "Ag", "relative_intensity": null, "raman_active": true, "kinetic_energy": "Ag 68%, O 22%"}, {"frequency_cm-1": 57, "symmetry": "Au", "relative_intensity": 0, "raman_active": false, "kinetic_energy": "Ag 61%, O 31%"}, {"frequency_cm-1": 62, "symmetry": "Ag", "relative_intensity": null, "raman_active": true, "kinetic_energy": "Ag 88%"}, {"frequency_cm-1": 69, "symmetry": "Ag", "relative_intensity": null, "raman_active": true, "kinetic_energy": "Ag 73%, O 20%"}, {"frequency_cm-1": 74, "symmetry": "Au", "relative_intensity": 3, "raman_active": false, "kinetic_energy": "O 60%, Ag 29%"}, {"frequency_cm-1": 76, "symmetry": "Ag", "relative_intensity": null, "raman_active": true, "kinetic_energy": "O 69%, Ag 18%"}, {"frequency_cm-1": 85, "symmetry": "Au", "relative_intensity": 2, "raman_active": false, "kinetic_energy": "Ag 48%, O 47%"}, {"frequency_cm-1": 92, "symmetry": "Ag", "relative_intensity": null, "raman_active": true, "kinetic_energy": "O 71%, S 17%"}, {"frequency_cm-1": 97, "symmetry": "Au", "relative_intensity": 4, "raman_active": false, "kinetic_energy": "Ag 59%, O 32%"}, {"frequency_cm-1": 108, "symmetry": "Au", "relative_intensity": 2, "raman_active": false, "kinetic_energy": "O 64%, S 19%, Ag 17%", "motion": "turns S₂O₇ groups"}, {"frequency_cm-1": 124, "symmetry": "Ag", "relative_intensity": null, "raman_active": true, "kinetic_energy": "O 78%, S 16%"}, {"frequency_cm-1": 125, "symmetry": "Au", "relative_intensity": 2, "raman_active": false, "kinetic_energy": "O 66%, Ag 19%, S 15%", "motion": "turns S₂O₇ groups"}, {"frequency_cm-1": 128, "symmetry": "Ag", "relative_intensity": null, "raman_active": true, "kinetic_energy": "O 60%, Ag 20%, S 20%", "motion": "stretches Ag–O"}, {"frequency_cm-1": 130, "symmetry": "Ag", "relative_intensity": null, "raman_active": true, "kinetic_energy": "O 65%, Ag 18%, S 17%", "motion": "stretches Ag–O"}, {"frequency_cm-1": 131, "symmetry": "Au", "relative_intensity": 6, "raman_active": false, "kinetic_energy": "O 62%, Ag 26%", "motion": "stretches Ag–O"}, {"frequency_cm-1": 144, "symmetry": "Ag", "relative_intensity": null, "raman_active": true, "kinetic_energy": "O 61%, S 21%, Ag 19%", "motion": "shifts S₂O₇ groups"}, {"frequency_cm-1": 156, "symmetry": "Au", "relative_intensity": 3, "raman_active": false, "kinetic_energy": "O 68%, Ag 20%", "motion": "turns S₂O₇ groups"}, {"frequency_cm-1": 160, "symmetry": "Ag", "relative_intensity": null, "raman_active": true, "kinetic_energy": "O 68%, Ag 17%, S 15%", "motion": "stretches Ag–O"}, {"frequency_cm-1": 173, "symmetry": "Au", "relative_intensity": 0, "raman_active": false, "kinetic_energy": "O 93%", "motion": "bends S₂O₇ groups"}, {"frequency_cm-1": 178, "symmetry": "Ag", "relative_intensity": null, "raman_active": true, "kinetic_energy": "O 80%", "motion": "bends S₂O₇ groups"}, {"frequency_cm-1": 208, "symmetry": "Ag", "relative_intensity": null, "raman_active": true, "kinetic_energy": "O 88%", "motion": "bends S₂O₇ groups"}, {"frequency_cm-1": 212, "symmetry": "Au", "relative_intensity": 0, "raman_active": false, "kinetic_energy": "O 87%", "motion": "bends S₂O₇ groups"}, {"frequency_cm-1": 319, "symmetry": "Ag", "relative_intensity": null, "raman_active": true, "kinetic_energy": "O 90%", "motion": "bends S₂O₇ groups"}, {"frequency_cm-1": 324, "symmetry": "Au", "relative_intensity": 0, "raman_active": false, "kinetic_energy": "O 92%", "motion": "bends S₂O₇ groups"}, {"frequency_cm-1": 329, "symmetry": "Ag", "relative_intensity": null, "raman_active": true, "kinetic_energy": "O 87%", "motion": "bends S₂O₇ groups"}, {"frequency_cm-1": 331, "symmetry": "Au", "relative_intensity": 0, "raman_active": false, "kinetic_energy": "O 88%", "motion": "bends S₂O₇ groups"}, {"frequency_cm-1": 338, "symmetry": "Au", "relative_intensity": 2, "raman_active": false, "kinetic_energy": "O 86%", "motion": "bends S₂O₇ groups"}, {"frequency_cm-1": 339, "symmetry": "Ag", "relative_intensity": null, "raman_active": true, "kinetic_energy": "O 89%", "motion": "bends S₂O₇ groups"}, {"frequency_cm-1": 433, "symmetry": "Ag", "relative_intensity": null, "raman_active": true, "kinetic_energy": "O 99%", "motion": "bends S₂O₇ groups"}, {"frequency_cm-1": 444, "symmetry": "Au", "relative_intensity": 2, "raman_active": false, "kinetic_energy": "O 98%", "motion": "bends S₂O₇ groups"}, {"frequency_cm-1": 490, "symmetry": "Ag", "relative_intensity": null, "raman_active": true, "kinetic_energy": "O 93%", "motion": "bends S₂O₇ groups"}, {"frequency_cm-1": 499, "symmetry": "Au", "relative_intensity": 5, "raman_active": false, "kinetic_energy": "O 92%", "motion": "bends S₂O₇ groups"}, {"frequency_cm-1": 522, "symmetry": "Au", "relative_intensity": 72, "raman_active": false, "kinetic_energy": "S 52%, O 48%", "motion": "bends S₂O₇ groups"}, {"frequency_cm-1": 530, "symmetry": "Ag", "relative_intensity": null, "raman_active": true, "kinetic_energy": "O 75%, S 25%", "motion": "bends S₂O₇ groups"}, {"frequency_cm-1": 531, "symmetry": "Au", "relative_intensity": 5, "raman_active": false, "kinetic_energy": "O 79%, S 21%", "motion": "bends S₂O₇ groups"}, {"frequency_cm-1": 538, "symmetry": "Ag", "relative_intensity": null, "raman_active": true, "kinetic_energy": "O 77%, S 23%", "motion": "bends S₂O₇ groups"}, {"frequency_cm-1": 540, "symmetry": "Au", "relative_intensity": 2, "raman_active": false, "kinetic_energy": "O 77%, S 22%", "motion": "bends S₂O₇ groups"}, {"frequency_cm-1": 547, "symmetry": "Ag", "relative_intensity": null, "raman_active": true, "kinetic_energy": "O 54%, S 46%", "motion": "bends S₂O₇ groups"}, {"frequency_cm-1": 566, "symmetry": "Au", "relative_intensity": 10, "raman_active": false, "kinetic_energy": "O 80%, S 20%", "motion": "bends S₂O₇ groups"}, {"frequency_cm-1": 576, "symmetry": "Ag", "relative_intensity": null, "raman_active": true, "kinetic_energy": "O 81%, S 19%", "motion": "bends S₂O₇ groups"}, {"frequency_cm-1": 627, "symmetry": "Au", "relative_intensity": 1, "raman_active": false, "kinetic_energy": "O 75%, S 25%", "motion": "bends S₂O₇ groups"}, {"frequency_cm-1": 630, "symmetry": "Ag", "relative_intensity": null, "raman_active": true, "kinetic_energy": "O 75%, S 25%", "motion": "bends S₂O₇ groups"}, {"frequency_cm-1": 701, "symmetry": "Au", "relative_intensity": 26, "raman_active": false, "kinetic_energy": "O 72%, S 28%", "motion": "stretches S–O"}, {"frequency_cm-1": 709, "symmetry": "Ag", "relative_intensity": null, "raman_active": true, "kinetic_energy": "O 76%, S 24%", "motion": "stretches S–O"}, {"frequency_cm-1": 741, "symmetry": "Au", "relative_intensity": 42, "raman_active": false, "kinetic_energy": "O 78%, S 22%", "motion": "stretches S–O"}, {"frequency_cm-1": 744, "symmetry": "Ag", "relative_intensity": null, "raman_active": true, "kinetic_energy": "O 73%, S 27%", "motion": "stretches S–O"}, {"frequency_cm-1": 1012, "symmetry": "Ag", "relative_intensity": null, "raman_active": true, "kinetic_energy": "O 96%", "motion": "stretches S–O symmetrically"}, {"frequency_cm-1": 1014, "symmetry": "Au", "relative_intensity": 12, "raman_active": false, "kinetic_energy": "O 96%", "motion": "stretches S–O symmetrically"}, {"frequency_cm-1": 1068, "symmetry": "Au", "relative_intensity": 10, "raman_active": false, "kinetic_energy": "O 83%, S 17%", "motion": "stretches S–O symmetrically"}, {"frequency_cm-1": 1079, "symmetry": "Ag", "relative_intensity": null, "raman_active": true, "kinetic_energy": "O 83%, S 17%", "motion": "stretches S–O symmetrically"}, {"frequency_cm-1": 1181, "symmetry": "Ag", "relative_intensity": null, "raman_active": true, "kinetic_energy": "O 56%, S 44%", "motion": "stretches S–O antisymmetrically"}, {"frequency_cm-1": 1182, "symmetry": "Au", "relative_intensity": 100, "raman_active": false, "kinetic_energy": "O 57%, S 43%", "motion": "stretches S–O antisymmetrically"}, {"frequency_cm-1": 1216, "symmetry": "Ag", "relative_intensity": null, "raman_active": true, "kinetic_energy": "O 55%, S 45%", "motion": "stretches S–O antisymmetrically"}, {"frequency_cm-1": 1219, "symmetry": "Au", "relative_intensity": 65, "raman_active": false, "kinetic_energy": "O 55%, S 45%", "motion": "stretches S–O antisymmetrically"}, {"frequency_cm-1": 1243, "symmetry": "Ag", "relative_intensity": null, "raman_active": true, "kinetic_energy": "O 56%, S 44%", "motion": "stretches S–O antisymmetrically"}, {"frequency_cm-1": 1253, "symmetry": "Au", "relative_intensity": 39, "raman_active": false, "kinetic_energy": "O 55%, S 45%", "motion": "stretches S–O antisymmetrically"}, {"frequency_cm-1": 1257, "symmetry": "Ag", "relative_intensity": null, "raman_active": true, "kinetic_energy": "O 54%, S 46%", "motion": "stretches S–O antisymmetrically"}, {"frequency_cm-1": 1261, "symmetry": "Au", "relative_intensity": 63, "raman_active": false, "kinetic_energy": "O 55%, S 45%", "motion": "stretches S–O antisymmetrically"}]}, "ground_state": {"method": "r²SCAN", "program": "dft", "energy_above_hull_meV_per_atom": 0, "magnetic_order": "none"}, "notes_on_the_results": {"notes": ["The Born charges, as means over directions and each element's atoms, are 1.46 for Ag, 3.69 for S and −1.47 for O. A line's dipole needn't follow from the mean Born charges, since their principal values run from −3.36 to −0.85 for O."]}, "run_times": {"this_property": ["r²SCAN DFPT Γ-point phonons, permittivity and Born charges with their ground state (22 atoms, 36 k-points, further k-points of its own for the field's response): 76 s on 16 vCPUs (AMD EPYC)."]}}